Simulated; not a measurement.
{"formula": "Sr3RhCu", "space_group": "P2_1/m", "property": "orbital make-up of the electronic states", "method": {"name": "r²SCAN, with Löwdin's projections of the states", "program": "our DFT code", "known_error": "In our tests on 61 crystals, our DFT code and VASP agreed within 0.05 eV on a centre and 1 point on a share nine times in ten, but another choice of orbitals often changes a share by 10 to 60% of itself, and typically moves a centre by 0.1 eV, or by 0.3 for an early metal's d and 0.7 for a metal's p."}, "notes": ["Our DFT code projects the states on free atoms' orbitals, made orthogonal by Löwdin's method, and our own script averages over energy, so counts and shares are approximate.", "A shell's centre is the mean energy of the middle 80% of its filled states, over all its element's atoms, and its marks are the means around their 10% and 90% points. Its count includes its share of the bonds, so a formally empty shell has one too.", "Energies are from the Fermi level, and states are counted down to −12 eV. A shell may have gaps between its marks, so its centre is a mean and needn't be a level. Weight in a distant band can pull a mark far out, and the centre too.", "Densities of states are of both spins, and are converged to about 5%, except beside narrow peaks and in dips. Those at the Fermi level are averaged over about 0.1 eV, so beside a steep edge they take in its tail.", "The rest of the states lies in shells that aren't named, such as most elements' outer s, or in no orbital, as between the atoms. Most metals' empty p shells aren't projected on, so their neighbours' counts and shares take in part of that weight.", "The empty d shell of Sr is projected on for the shares, and not for the counts.", "The d shell of Sr is wide enough to take in part of the neighbours' states, so its weight at the Fermi level can be too high."], "structure": {"cell": {"a": 7.145, "b": 4.248, "c": 10.675, "beta": 100.65}, "sites": [["Sr", "2e", 0.2172, 0.25, 0.0716], ["Sr", "2e", 0.2503, 0.25, 0.4362], ["Sr", "2e", 0.7612, 0.25, 0.2416], ["Rh", "2e", 0.923, 0.25, 0.7667], ["Cu", "2e", 0.5714, 0.25, 0.723]], "relaxed_in": "r²SCAN", "starting_structure": "a calculated one from the Alexandria database"}, "values": {"filled_shells": {"Rh 4d": {"electrons_per_atom": 9.1, "centre_eV": -1.52, "lower_mark_eV": -2.6, "upper_mark_eV": -1.0}, "Cu 3d": {"electrons_per_atom": 9.9, "centre_eV": -2.72, "lower_mark_eV": -3.0, "upper_mark_eV": -1.9}}, "states_at_the_fermi_level_per_eV_per_atom": 0.38, "mean_states_per_eV_per_atom_in_ranges_from_the_fermi_level": {"−1.5 to 0 eV": 1.18, "−0.3 to 0 eV": 0.47, "0 to 0.3 eV": 0.34, "0 to 1.5 eV": 0.71}, "shares_at_the_fermi_level_percent": {"Sr 4d": 53, "Rh 4d": 13, "Cu 3d": 3, "the rest": 31}, "states_at_the_fermi_level_per_eV_per_atom_of_its_element": {"Sr 4d": 0.34, "Rh 4d": 0.25, "Cu 3d": 0.048}}, "ground_state": {"method": "r²SCAN", "program": "our DFT code", "energy_above_hull_meV_per_atom": 66, "magnetic_order": "none"}, "notes_on_the_results": {"notes": ["Within 1.5 eV of the Fermi level the density of states, per eV and atom and averaged over about 0.1 eV, is highest (3.78) at −1.40 eV. It stays above half of that from −1.73 to −1.23 eV, which reaches beyond those 1.5 eV. Within 1.5 eV of the Fermi level it is lowest (0.31) at +0.15 eV."]}, "run_times": {"this_property": ["Our DFT code, r²SCAN single point with density of states, 2 runs (10 atoms, 180 k-points, 1,120-point k-mesh for the density of states): 37 to 47 s each on 16 vCPUs (AMD EPYC).", "Of these, the runs added for the analysis of the shells (methods run: r²SCAN) used 13 vCPU-minutes.", "Of these, the runs added for the analysis of the Fermi level (methods run: r²SCAN) used 9.9 vCPU-minutes.", "A calculation may also rest on runs that weren't added for it."]}}